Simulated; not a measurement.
{"formula": "K2TlAlF6", "space_group": "R-3", "property": "relaxed structure and formation energy", "method": {"name": "r²SCAN", "program": "our DFT code", "known_error": "On oxides and halides in our tests, it missed measured formation enthalpies by 0.07 eV per atom and volumes by 1% on average. Its competing phases and elements may have used any of our builds. Put on one zero, their energies agreed within 0.13 meV per atom in nine of ten, but about one magnetic run in fifty ended in another state."}, "notes": ["A learned potential took the relaxation's first steps, and DFT finished it. No distortion of lower symmetry was looked for, except any that an order of spins or orbitals brings, so the crystal may be unstable against one.", "The values with spin–orbit coupling rest on a further run, with no atom moved. All the others leave it out. In our tests on six compounds, our DFT code and VASP differed by 0.01 eV per atom on average in the coupling's effect on the formation energy.", "The hull is built from a list of measured and predicted phases of these elements, in the same method. Most of those were relaxed by a learned potential and then loosely by DFT, which in a few left the potential's cell as it was.", "Without spin–orbit coupling, which lowers free atoms of Tl, Pb, Bi and Po, the cohesive energy is too high.", "The formation energy is relative to bcc K, hcp Tl, fcc Al and F₂ molecules.", "Without spin–orbit coupling, the gap in r²SCAN of a halide of Tl or Pb is typically about 10% too narrow.", "With spin–orbit coupling a gap in r²SCAN is usually too narrow, so it needn't be nearer the real one than the gap without."], "values": {"formation_energy_eV_per_atom": -3.179, "energy_above_hull_meV_per_atom": 29, "cohesive_energy_eV_per_atom": 4.44, "band_gap_eV": 5.53, "gap_is_direct": false, "least_direct_gap_eV": 5.57, "density_g_per_cm3": 4.27, "volume_Å3_per_atom": 16.47, "magnetic_order": "none", "formation_energy_with_spin_orbit_eV_per_atom": -3.159, "band_gap_with_spin_orbit_eV": 5.23, "least_direct_gap_with_spin_orbit_eV": 5.28, "dimensions_of_bonding": 3, "is_polar": false, "nearest_neighbours_Å": {"Al–F": 1.82, "K–F": 2.64, "Tl–F": 2.7}, "neighbours": {"K": "9 F (3 at 2.64, 3 at 2.80 and 3 at 3.36 Å) [3 more F at 3.76 Å]", "Tl": "6 F at 2.70 Å [TlF₆ octahedron, angles 83 to 97°]", "Al": "6 F at 1.82 Å [AlF₆ octahedron]", "F": "1 Al at 1.82 Å, 3 K (1 at 2.64, 1 at 2.80 and 1 at 3.36 Å) and 1 Tl at 2.70 Å"}, "shortest_distances_of_other_pairs_Å": {"K–Al": 3.43, "K–Tl": 3.76}, "lowest_mixture_of_other_formulas": [{"formula": "K3AlF6", "space_group": "I4/m", "share_of_atoms": 0.5, "formation_energy_eV_per_atom": -3.439, "structure_is_from": "the Materials Project"}, {"formula": "KTl2AlF6", "space_group": "R-3m", "share_of_atoms": 0.5, "formation_energy_eV_per_atom": -2.977, "structure_is_from": "Alexandria"}], "energy_above_that_mixture_meV_per_atom": 29}, "structure": {"cell": {"a": 6.302, "c": 14.362}, "sites": [["K", "6c", 0, 0, 0.2615], ["Tl", "3a", 0, 0, 0], ["Al", "3b", 0, 0, 0.5], ["F", "18f", 0.0345, 0.2508, 0.5733]], "relaxed_in": "r²SCAN", "before_relaxation": {"source": "a calculated one from the Alexandria database", "space_group": "R-3", "cell": {"a": 6.383, "c": 14.736}, "sites": [["K", "6c", 0, 0, 0.2622], ["Tl", "3a", 0, 0, 0], ["Al", "3b", 0, 0, 0.5], ["F", "18f", 0.0355, 0.2515, 0.5725]]}}, "notes_on_the_results": {"notes": ["Through its 6 F, Tl shares corners with 6 Al. Through its 6 F, Al shares corners with 6 Tl. That count leaves out K.", "Another structure of this formula, one from the Materials Project in space group Fm-3m, lies 37 meV per atom above the crystal.", "No moments survive from a start with parallel spins.", "The band gap is indirect, from a point near k = (0.71, −0.48, 0.62) to the zone-boundary point k = (0, 0, 1.5). The least direct gap lies at the zone-boundary point k = (0, 0, 1.5). Here k is in the reciprocal axes of the conventional cell."]}, "run_times": {"relaxation_and_ground_state": ["The learned potential PET-MAD, first guess at the structure, which DFT may not use (10 atoms): 7 s on 4 vCPUs (AMD EPYC).", "Our DFT code, r²SCAN single point, 3 runs (10 atoms): from 6 s (50 k-points) to 13 s (6×6×6 k-mesh) on 4 vCPUs (Intel Xeon), summing to 28 s.", "Our DFT code, r²SCAN relaxation (10 atoms, 4×4×4 k-mesh, 5 steps): 11 s on 4 vCPUs (Intel Xeon).", "Our DFT code, r²SCAN single point with band energies, 2 runs (10 atoms, 4×4×4 k-mesh): 11 s (bands at 26 k-points) and 14 s (bands at 81 k-points) on 4 vCPUs (Intel Xeon).", "Our DFT code, r²SCAN+SOC single point with band energies, 2 runs (10 atoms, 50 k-points): 6 s (with a search for the band edges over many further k-points) and 15 s (bands at 11 k-points) on 16 vCPUs (Intel Xeon).", "Together these used 10 vCPU-minutes."]}}